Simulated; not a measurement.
{"formula": "YbFeO3", "space_group": "Pnma", "property": "relaxed structure and ground state", "method": {"name": "r²SCAN+rVV10", "program": "dft", "spin_orbit_shift_from": {"band gap": "r²SCAN+rVV10+SOC", "formation energy": "r²SCAN+rVV10+SOC"}, "in_general": "The crystal is relaxed with density functional theory in a plane-wave PAW code, using r²SCAN+rVV10, with spin. That is r²SCAN, a meta-GGA functional, with the nonlocal rVV10 term for dispersion forces. DFT starts from a learned potential's guess (PET-MAD or PET-OMat) where that lies near the starting structure, and from the starting structure too where the guess goes far. A few collinear magnetic orders are tried wherever a moment survives, and the relaxation keeps the starting symmetry unless such an order lowers it. All this is at 0 K, for perfectly ordered crystals, without zero-point energy, spin–orbit coupling or a Hubbard U.", "caveats": ["r²SCAN binds trivalent Yb too weakly, by about 0.6 eV for each Yb atom beyond its usual error, and divalent YbCl₂ by 0.4, in our tests against measurement. It also puts Yb's filled 4f levels too high, which narrows the gap of a compound of divalent Yb or closes it."]}, "notes": ["r²SCAN binds trivalent Yb too weakly, by about 0.6 eV for each Yb atom beyond its usual error, and divalent YbCl₂ by 0.4, in our tests against measurement. It also puts Yb's filled 4f levels too high, which narrows the gap of a compound of divalent Yb or closes it."], "values": {"volume_Å3_per_atom": 10.84, "density_g_per_cm3": 8.49, "formation_energy_eV_per_atom": -2.65, "cohesive_energy_eV_per_atom": 5.79, "band_gap_eV": 0.2, "least_direct_gap_eV": 0.22, "formation_energy_with_spin_orbit_eV_per_atom": -2.673, "band_gap_with_spin_orbit_eV": 0.24, "magnetic_order": "antiferromagnetic", "net_spin_moment_μB_per_formula_unit": 0.0, "largest_atomic_spin_moment_μB": 3.75}, "structure": {"cell": {"a": 5.552, "b": 7.506, "c": 5.202}, "sites": [["Yb", "4c", 0.0726, 0.25, 0.4783], ["Fe", "4a", 0, 0, 0], ["O", "4c", 0.4571, 0.25, 0.6184], ["O", "8d", 0.1942, 0.5604, 0.6901]], "relaxed_in": "r²SCAN+rVV10", "starting_structure": "a measured one from the Crystallography Open Database", "before_relaxation": {"space_group": "Pnma", "cell": {"a": 5.557, "b": 7.57, "c": 5.233}, "sites": [["Yb", "4c", 0.0708, 0.25, 0.4806], ["Fe", "4a", 0, 0, 0], ["O", "4c", 0.4537, 0.25, 0.6169], ["O", "8d", 0.1923, 0.5599, 0.6886]]}}, "measured": ["Measured at an unlisted temperature: a = 5.557 Å, b = 7.570 Å and c = 5.233 Å (Marezio et al., Acta Crystallographica B 26, 2008, 1970; COD 2107089). The relaxed volume is 1.5% smaller. In the measured cell, the relaxed fractional coordinates put every atom within 0.02 Å of its measured place."], "notes_on_the_results": {"notes": ["Relaxed YbFeO₃: space group Pnma, 20 atoms in the primitive cell, 10.84 Å³ per atom, 8.49 g/cm³", "Neighbours: Yb has 8 O at 2.19 to 2.66 Å [1 more O at 3.17 Å]. Fe has 6 O (4 at 1.99 and 2 at 2.02 Å) [FeO₆ octahedron]. O1 has 2 Fe at 1.99 Å (141° apart) and 2 Yb at 2.19 and 2.26 Å. O2 has 2 Fe at 1.99 and 2.02 Å (143° apart) and 3 Yb (1 at 2.23, 1 at 2.44 and 1 at 2.66 Å). The shortest Yb–Fe distance is 3.03 Å, Yb–Yb 3.65 Å and Fe–Fe 3.75 Å.", "Formation energy: −2.650 eV per atom, from fcc Yb (space group Fm-3m), ferromagnetic bcc Fe (space group Im-3m) and O₂ molecules.", "Magnetism: undecided, since the lowest states are too close to rank with confidence. One has a net moment of 1.0 μB per formula unit, and the results here are for another, which is antiferromagnetic, with no net moment. Fe spins are opposed in all of the Fe–Fe pairs at 3.75 Å and in all at 3.80 Å. Yb spins are opposed in all of the Yb–Yb pairs at 3.65 Å and in all at 3.85 Å. The spins form (011) layers 1.0 to 1.2 Å apart, two up and two down. The pairs of Fe spins that O bridges at over 140° are Fe–O–Fe at 3.75 Å (141°) and 3.80 Å (143°), all opposed. The moments within atomic spheres, whose radii are about 0.4 of each atom's shortest bond and so grow with it, are Yb ±0.90, Fe ±3.75 μB.", "This is the lowest state found from 38 collinear starts. On the structure relaxed from parallel spins, rougher runs with fewer k-points give the states these energies in meV per Yb or Fe atom, by the share of pairs that are opposed: this order (all of Fe–Fe at 3.75 Å, all at 3.81 Å, all of Yb–Yb at 3.67 Å and all at 3.84 Å), −100; all of Fe–Fe at 3.75 Å, all at 3.81 Å, none of Yb–Yb at 3.67 Å and all at 3.84 Å, −99; all of Fe–Fe at 3.75 Å, all at 3.81 Å, all of Yb–Yb at 3.67 Å and none at 3.84 Å, −99; Fe opposed to Yb, −3.7; parallel, 0. With each relaxed and with the full k-points, this state lies 107 meV per Yb or Fe atom below parallel spins. The gap depends on the order: in r²SCAN+rVV10 and on the same k-points, the other state, with a net moment of 1.0 μB per formula unit, has a gap that is 0.06 eV narrower. The list leaves out further states, from −99 up.", "Band gap (r²SCAN+rVV10): 0.20 eV, indirect, from the zone-boundary point k = (0, 0.5, 0.5) to the zone-boundary point k = (0.5, 0, 0). The least direct gap is 0.22 eV, at the zone-boundary point k = (0, 0.5, 0.5). Here k is in the reciprocal axes of the conventional cell.", "Band gap in r²SCAN+rVV10, with spin–orbit coupling: 0.24 eV, against 0.20 eV without it. The gaps alone don't show whether the coupling has inverted the bands.", "Spin moments in μB with the coupling (and without it, on the same k-mesh), started from the ground state's own along c: Yb 0.83 (0.90), Fe 3.76 (3.75). Orbital moments aren't counted.", "In r²SCAN+rVV10 the coupling lowers the formation energy by 0.023 eV per atom, to −2.673."]}, "run_times": {"this_calculation": ["r²SCAN+rVV10 single point, 2 runs (20 atoms): 43 s (96 k-points, light settings) and 3.6 min (54 k-points, spin-polarised) on 4 vCPUs (Intel Xeon).", "r²SCAN+rVV10 single point, 42 runs (spin-polarised): from 33 s (20 atoms, 96 k-points, light settings) to 31 min (40 atoms, 48 k-points, light settings) on 16 vCPUs, summing to 4.5 h.", "r²SCAN+rVV10 single point (20 atoms, 180 k-points, spin-polarised): 34 min on 32 vCPUs (Intel Xeon).", "r²SCAN+rVV10 relaxation, 3 runs (20 atoms, spin-polarised): from 5.1 min (200 k-points, 7 steps) to 21 min (96 k-points, 9 steps) on 16 vCPUs, summing to 37 min.", "r²SCAN+rVV10 relaxation, 7 runs (20 atoms, spin-polarised): from 17 min (180 k-points, 6 steps) to 2.8 h (192 k-points, 22 steps) on 32 vCPUs, summing to 6.7 h.", "r²SCAN+rVV10 single point, with its SCF unconverged, 2 runs (spin-polarised): 3.2 min (40 atoms, 48 k-points, light settings) and 21 min (20 atoms, 180 k-points) on 16 vCPUs.", "r²SCAN+rVV10 relaxation, with its SCF unconverged, 8 runs (20 atoms, spin-polarised): from 2.6 min (96 k-points) to 18 min (192 k-points) on 16 vCPUs, summing to 62 min.", "r²SCAN+rVV10 single point with band energies, 2 runs (20 atoms, 200 k-points, spin-polarised): 7.3 min (bands at 182 k-points) and 10 min (bands at 30 k-points) on 16 vCPUs (AMD EPYC).", "r²SCAN+rVV10+SOC single point with band energies, 2 runs (20 atoms, 72 k-points): 19 min (bands at 17 k-points) and 37 min (with a search for the band edges over many further k-points) on 16 vCPUs (Intel Xeon).", "Together these used 357 vCPU-hours."]}}